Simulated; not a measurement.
{"step": "AlH(N(CH3)3)* → Al(N(CH3)3)* + H*", "face": "Al₃Ta(110)", "about": "Part of a network of reactions for the thermal atomic layer deposition of Al3Ta on itself. The slab was cut from the crystal at rev-vdW-DF2's lattice (a = 3.846, c = 8.550 Å), and is 8.1 Å thick, with its lowest 57% of atoms held and Al outermost. In rev-vdW-DF2 it had the lowest surface energy of 23 endings of 9 low-index faces that aren't polar, each in its smallest cell, at chemical potentials midway between those of the film's equilibria with its two neighbouring solids. In rev-vdW-DF2's tests of this slab with Cl, CO and an adatom, a finer k-mesh than the energies' moved an energy of adsorption by up to 0.01 eV (0.7%), a wider cell (where the site was the same) by 0.01 eV (0.6%), and more held layers by 0.04 eV (2.3%), where the percentages are of those energies' mean size.", "method": "Plane-wave PAW DFT in our DFT code. rev-vdW-DF2 made the structures and vibrations, from starts that learned potentials proposed, and r²SCAN+rVV10, optB88-vdW and RPBE are single points on those structures. optB88-vdW is close kin to rev-vdW-DF2, so their agreement shows little, and RPBE has no dispersion, so it binds large fragments too weakly. A star marks what is adsorbed. Each fragment is alone in its cell on a clean face, where a film that grows is crowded and rough. Energies are electronic, with no zero-point energy unless they say so. The slab is Al66Ta18, with its lowest 48 atoms held, in a cell of 1.40 nm² by 27.5 Å, with a dipole correction. Its k-mesh is 2×2 shifted for structures and 3×3 for energies, which are extrapolated from a Gaussian smearing of 0.2 eV. Each energy had a search for lower electronic states. rev-vdW-DF2's also tested for a magnet, and the other methods have spin only where it found one. Wavenumbers are with the slab held still, so by the reduced mass the stretch of a bond to one of its atoms is too low, by up to about half where that atom is much the lighter. Reactants and products are each at their lowest found, and apart, from runs that aren't among those timed here. Atoms count as bonded within 1.22 times the sum of their covalent radii plus 0.1 Å, and hollows of different stacking aren't told apart.", "search": "The learned potential PET-MAD began 18 scans and 40 guesses with the bonds half made, and refined the lowest, which it also tried at 24 other places. Another learned potential climbed from 32 copies of the lowest tops. DFT tried 4 of the lowest paths, and a lower one may exist. Moves between sites and conformers are taken to be faster than the step. One calculator jumped between all these structures, which is the likely cause of any warning on its trajectory's energy.", "known_errors": ["Against 15 barriers of small molecules on Ru, Rh, Ir and NiAl, derived from measurements (three are those of functionals that match molecular beams, one of them RPBE), the mean absolute error was 0.41 eV (46% of the mean size) in rev-vdW-DF2, 0.50 (55%) in r²SCAN+rVV10, 0.35 (39%) in optB88-vdW and 0.16 (18%) in RPBE. On average rev-vdW-DF2 put the 7 from the gas 0.56 eV (77%) too low, the 5 splittings on the surface 0.29 eV (31%) too low and the 3 recombinations 0.28 eV (22%) too high. In rev-vdW-DF2, 29 differences between them of over 0.2 eV (0.87 on average) were 58% off, and 86% had the right sign. So rev-vdW-DF2 missed our pass mark (0.2 eV and 25%, with differences under 50% off and 85% right in sign). RPBE met it. Trends between faces are barely tested. No measured case had a halogen, a precursor or a large ligand, or was on Mo or a silicide.", "In all 26 whole reactions that were checked against tabulated enthalpies (of metal halides, carbonyls and RuO₄), all four methods put the way from the gaseous precursor to the film too far uphill, by a mean 1.6 to 1.9 eV a molecule (47% to 57% of the mean size). Their spread doesn't show this error, and how it's shared among the steps is unknown.", "A random 162 steps were searched again on PET-MAD alone, about three times as hard and from another seed. In rev-vdW-DF2 its top was over 0.1 eV lower (about 14% of a typical barrier) in 24, and that much higher in 11. Only 10 of the lower ones were converged saddles that lead to the products, and those were at most 0.5 eV lower.", "As a test of the program alone, VASP made r²SCAN+rVV10 single points on the same structures for 1099 steps of smaller fragments without spin. Its barriers differed from our DFT code's by a mean 0.004 eV (0.6% of their mean size), and by at most 0.03."], "outcome": "The top is a saddle that was converged on DFT's forces, with a negative curvature along its mode. DFT relaxations from its two sides gave the structures before and after it. Those could stop at 0.05 eV/Å, so either may be a shelf and no true minimum.", "top_above_the_reactants_eV": {"rev-vdW-DF2": 0.47, "r²SCAN+rVV10": 0.57, "optB88-vdW": 0.45, "RPBE": 0.43, "range": "0.14 eV, 29% of their mean size (0.12 eV without RPBE)"}, "reaction_energy_eV": {"rev-vdW-DF2": 0.46, "r²SCAN+rVV10": 0.58, "optB88-vdW": 0.46, "RPBE": 0.27, "range": "0.31 eV, 70% of their mean size (0.12 eV without RPBE)", "signs": "agree"}, "rates": {"about": "By transition-state theory, at kT/h over the highest in free energy of the top and the two sides, with no tunnelling, diffusion or count of equivalent paths. Where two fragments meet, a constant is per site, and is to be multiplied by both coverages. The adsorbate's atoms vibrate harmonically on a rigid slab, with imaginary modes and those under 50 cm⁻¹ raised to that, which understates the entropy of what is loosely bound.", "°C": [200, 300, 400], "forward": {"rev-vdW-DF2_zero_point_change_to_the_top_eV": -0.02, "rev-vdW-DF2_prefactor_over_the_top_at_300_°C_per_s": "5.5e+12", "log10_rate_constant_per_s": {"rev-vdW-DF2": [8.0, 8.9, 9.5], "r²SCAN+rVV10": [6.9, 7.9, 8.7], "optB88-vdW": [8.2, 9.0, 9.6], "RPBE": [8.4, 9.2, 9.7], "range": [1.5, 1.3, 1.0], "range_without_RPBE": [1.3, 1.1, 0.9]}}, "backward": {"rev-vdW-DF2_zero_point_change_to_the_top_eV": 0.02, "rev-vdW-DF2_prefactor_over_the_top_at_300_°C_per_s": "1.1e+12", "log10_rate_constant_per_s": {"rev-vdW-DF2": [11.8, 11.8, 11.9], "r²SCAN+rVV10": [11.9, 11.9, 11.9], "optB88-vdW": [12.0, 12.0, 12.0], "RPBE": [10.2, 10.5, 10.7], "range": [1.8, 1.5, 1.3], "range_without_RPBE": [0.2, 0.2, 0.1]}}}, "in_rev-vdW-DF2": {"apart": {"AlH(N(CH3)3)*": "Al to 4 Al and 1 Ta; H to 1 Al", "Al(N(CH3)3)*": "Al to 5 Al", "H*": "H to 2 Al"}, "along_the_path": {"before": {"eV_against_the_top_on_the_structures_mesh": -0.34, "parting_Al1–H15_Å": 1.74, "bonded": "Al to 2 Al and 1 Ta; H to 1 Al"}, "top": {"eV_against_the_top_on_the_structures_mesh": 0.0, "parting_Al1–H15_Å": 2.94, "bonded": "Al to 4 Al and 1 Ta; H to 1 Al"}, "after": {"eV_against_the_top_on_the_structures_mesh": -0.01, "parting_Al1–H15_Å": 3.24, "bonded": "Al to 3 Al and 1 Ta; H to 1 Al"}}, "at_the_top": {"bonds_to_the_slab_Å": {"Al1–Al(s)": [2.53, 2.67, 3.07, 3.15], "Al1–Ta(s)": [2.7], "H15–Al(s)": [1.63]}, "own_bonds_Å": {"Al1–N6": 2.11, "C2–N6": 1.49, "N6–C7": 1.49, "N6–C11": 1.49}, "bader_charge_e": -0.46, "bader_charges_e": {"Al1": 0.36, "C2": 0.28, "N6": -1.14, "C7": 0.27, "C11": 0.27}, "work_function_eV": {"clean": 4.01, "with_it": 3.13}, "d_band_centre_of_the_bonded_atoms_when_clean_eV": 0.47, "largest_move_of_a_slab_atom_Å": 0.23, "wavenumbers_cm-1": "29 53 61 66 122 162 208 242 245 294 297 336 386 406 414 481 522 790 974 975 1032 1076 1079 1207 1222 1227 1381 1385 1416 1421 1426 1431 1444 1448 1461 1665 2910 2918 2922 2985 3004 3011 3034 3034 3042", "structure_Å": "Al1 0.00 0.00 1.27; C2 0.09 1.46 3.81; H3 1.16 1.25 3.75; H4 -0.12 2.37 3.22; H5 -0.21 1.62 4.86; N6 -0.68 0.32 3.24; C7 -2.13 0.63 3.31; H8 -2.69 -0.20 2.88; H9 -2.33 1.55 2.73; H10 -2.43 0.79 4.36; C11 -0.39 -0.90 4.04; H12 -0.97 -1.73 3.63; H13 0.68 -1.13 3.97; H14 -0.67 -0.72 5.10; H15 -2.06 -2.01 1.85; Ta(s) -0.80 0.11 -1.31; Al(s) 1.93 0.08 -1.12; Al(s) 0.69 -2.16 0.14; Al(s) -2.15 -2.05 0.22; Al(s) 0.63 2.30 0.07"}}, "doubts": ["Some of these results are doubtful; see the notes after them."], "notes_on_the_results": {"doubts": ["On a rigid slab the saddle has no imaginary mode, so its lowest one is left out of the rates."]}, "run_times": ["a search for a fragment's poses with the learned potential PET-MAD (99 atoms): 720 s on 16 vCPUs (AMD EPYC).", "a search for a step's saddles with the learned potential PET-MAD (99 atoms): 904 s on 16 vCPUs (AMD EPYC).", "rev-vdW-DF2 search for a saddle and its ends in our DFT code, with the learned potential PET-MAD choosing the steps, 2 runs (99 atoms): 637 to 864 s each on 16 vCPUs (AMD EPYC, Intel Xeon).", "rev-vdW-DF2 relaxation of a slab in our DFT code (84 atoms): 35 s on 16 vCPUs (AMD EPYC).", "rev-vdW-DF2 single point on a slab in our DFT code, with a search for lower electronic states, 3 runs (84 to 99 atoms): 17 to 452 s each on 16 vCPUs (AMD EPYC).", "r²SCAN+rVV10 single point on a slab in our DFT code, with a search for lower electronic states, 2 runs (84 to 99 atoms): 101 to 141 s each on 16 vCPUs (AMD EPYC).", "optB88-vdW single point on a slab in our DFT code, with a search for lower electronic states, 2 runs (84 to 99 atoms): 38 to 81 s each on 16 vCPUs (AMD EPYC, Intel Xeon).", "RPBE single point on a slab in our DFT code, with a search for lower electronic states, 2 runs (84 to 99 atoms): 43 to 49 s each on 16 vCPUs (AMD EPYC).", "searches for saddles and their ends with a learned potential, and not DFT (99 atoms): 8 s on one shared H100.", "rev-vdW-DF2 force constants of an adsorbate by finite differences in our DFT code, 3 runs (99 atoms): 692 to 1,951 s each on 16 vCPUs (Intel Xeon)."]}